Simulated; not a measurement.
{"formula": "Cu(H3PO4)2(H2PO4)2", "space_group": "P-1", "property": "refractive index and optical absorption", "method": {"name": "r²SCAN+rVV10 by independent particles, moved to HSE06's gap, without excitons, local fields, phonons or spin–orbit coupling", "program": "dft", "known_error": "We have no test on magnets, and in our tests on 54 other crystals with direct gaps over 1.2 eV, it missed the refractive index measured below the gap by 3% on average."}, "notes": ["The onsets share the error of HSE06's gap. In our tests on nine magnetic oxides of copper, HSE06's gap was always wider than the measured one, by 1.4 eV on average.", "The remaining notes are on the crystal's structure and ground state.", "Without a U, the gap in r²SCAN+rVV10 of a compound with moments on an open d shell can be several times too narrow.", "r²SCAN+rVV10 can choose the wrong magnetic order, or give one to a crystal that really has none."], "caution": "Some of these results are doubtful; see the notes after them.", "structure": {"cell": {"a": 5.175, "b": 7.365, "c": 7.923, "alpha": 106.85, "beta": 97.68, "gamma": 93.41}, "sites": [["Cu", "1a", 0, 0, 0], ["H", "2i", 0.0049, 0.4145, 0.2171], ["H", "2i", 0.0964, 0.1066, 0.4332], ["H", "2i", 0.3262, 0.2825, 0.9266], ["H", "2i", 0.4072, 0.9661, 0.296], ["H", "2i", 0.4274, 0.4631, 0.3435], ["P", "2i", 0.0413, 0.2812, 0.6995], ["P", "2i", 0.4243, 0.8026, 0.79], ["O", "2i", 0.1166, 0.5405, 0.2669], ["O", "2i", 0.1059, 0.2416, 0.5064], ["O", "2i", 0.11, 0.8886, 0.2776], ["O", "2i", 0.1673, 0.7908, 0.8626], ["O", "2i", 0.303, 0.3477, 0.8321], ["O", "2i", 0.3317, 0.1653, 0.0698], ["O", "2i", 0.4193, 0.9612, 0.6958], ["O", "2i", 0.4204, 0.6079, 0.6436]], "relaxed_in": "r²SCAN+rVV10", "starting_structure": "a guess, made by putting other elements into another crystal's structure, and relaxing or resizing it with learned potentials"}, "values": {"refractive_index_at_long_wavelengths": 1.55, "electronic_permittivity": 2.4, "refractive_index_at_589_nm": 1.56, "refractive_index_at_589_nm_by_polarisation": {"at 13° from c": 1.53, "at 44° from b": 1.56, "at 40° from a": 1.59}, "birefringence_at_long_wavelengths": 0.055, "birefringence_at_589_nm": 0.058, "abbe_number": 81, "onset_of_direct_absorption_at_1_per_μm_eV": 4.92, "onset_above_band_gap_eV": 0.22, "onset_of_direct_absorption_at_10_per_μm_eV": 5.89, "direct_absorption_at_589_nm_per_μm": 0, "efficiency_of_an_ideal_solar_cell_0.5_μm_thick_by_direct_absorption_percent": 0.0}, "ground_state": {"method": "r²SCAN+rVV10", "program": "dft", "energy_above_hull_meV_per_atom": 0, "magnetic_order": "antiferromagnetic"}, "notes_on_the_results": {"notes": ["Every transition is moved up by 2.71 eV, which makes the least direct gap 4.73 eV, as in HSE06. The band gap in HSE06 is 4.70 eV, and without phonons nothing is absorbed between the two.", "The transition across r²SCAN+rVV10's least direct gap is forbidden or nearly so: its Kane energy 2|p|²/m is under 0.01 eV. No transition at that point up to 3.0 eV higher has a mean Kane energy of 1 eV.", "Some polarisation reaches 1 per μm at 4.91 eV, but from 5.05 to 5.47 eV none does, and only at 9.60 eV do they all. The first polarisation lies at 10° from a and the last at 22° from c, 88° apart. In between, the strongest absorption falls back to 0.00 per μm, at 5.16 eV.", "Up to 12 eV, the mean ε₂, smoothed by 0.1 eV, has a peak of 0.64 at 6.0 eV.", "The shift exceeds the gap that it corrects, so the strength of the absorption near the edge is uncertain. Where that absorption is strong, the index is uncertain too, even at long wavelengths. In a magnet one shift for all transitions is crude, and those within an ion's own shell, which colour many such crystals, are missing. Local fields would lower the index and the absorption most for light polarised perpendicular to its chains.", "A weaker band lies below the main absorption, and the onset at 1 per μm may be either's."]}, "run_times": {"this_property": ["HSE06 single point with band energies (62 atoms, 18 k-points, bands at 6 k-points, spin-polarised): 96 s on 32 vCPUs (Intel Xeon).", "r²SCAN+rVV10 single point with independent-particle optics (62 atoms, 72 k-points, 288 bands, k·p interpolation between the k-points, spin-polarised): 5.0 min on 16 vCPUs (Intel Xeon).", "r²SCAN+rVV10 single point with independent-particle optics (62 atoms, 72 k-points, 1 k-point for the optics, 79 empty bands, spin-polarised): 3.3 min on 16 vCPUs (Intel Xeon).", "Together these used 3.1 vCPU-hours."]}}